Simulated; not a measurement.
{"formula": "BeCdGe2P4", "space_group": "I-4", "property": "point defect", "of": {"defect": "Be on Ge's site", "site": ["Ge", "2b", 0, 0, 0.5]}, "method": {"name": "HSE06 supercell at one k-point, with the atoms held where r²SCAN left them after a search in PBEsol, and corrected for its size", "program": "VASP 6.6.1, with our DFT code for the band gap and the permittivities, and pydefect 0.10.1 for the correction"}, "notes": ["Charges from 0 to −2 were calculated, in a supercell of 48 atoms whose images lie 10.1 Å apart. There, at one mean-value k-point, away from Γ, VASP relaxed nine defect structures with PBEsol, and then, with r²SCAN, the best at each charge that the defect held. A relaxation stops, often at its first step in the second functional, once it is predicted to gain under 4 meV more in the first or 8 meV in the second, and that gain is counted. One that runs out of steps may have up to 50 meV left. The size correction (after Kumagai and Oba) uses a static permittivity of 12.0 to 12.4 by axis. Of two sites it is on the one that is lowest at a charge of −2, by 0.11 eV in PBEsol. Its other charges were started only there, and on another site its levels may differ.", "This Be has no valence electron left to give once the defect's charge is −2, so at 0 the further holes are on the host's atoms. Only the nearest neighbours are listed, so longer bonds may be left out.", "The remaining notes are on the crystal's structure and ground state.", "The gap in r²SCAN is typically 20 to 30% too narrow, by our tests."], "caution": "Some of these results are doubtful; see the notes after them.", "values": {"host_band_gap_eV": 1.72, "stable_charges": [0, -1, -2], "further_charges_may_be_stable": true, "transition_levels": [{"charges": "0/-1", "above_valence_band_eV": null, "below_conduction_band_eV": null}, {"charges": "-1/-2", "above_valence_band_eV": null, "below_conduction_band_eV": null}]}, "structure": {"cell": {"a": 5.444, "c": 10.735}, "sites": [["Be", "2a", 0, 0, 0], ["Cd", "2c", 0, 0.5, 0.25], ["Ge", "2b", 0, 0, 0.5], ["Ge", "2d", 0, 0.5, 0.75], ["P", "8g", 0.2247, 0.2538, 0.8854]], "relaxed_in": "r²SCAN", "starting_structure": "a calculated one from the Open Quantum Materials Database"}, "ground_state": {"method": "r²SCAN", "program": "our DFT code", "energy_above_hull_meV_per_atom": 44, "magnetic_order": "none"}, "notes_on_the_results": {"notes": ["VASP then ran HSE06 on three of the defect's structures and on the perfect cell, with the atoms held. Those are the states that were stable in r²SCAN or might become so, and the hybrid hasn't tested any other charge. The valence-band top is the perfect cell's highest level, moved by r²SCAN's step from its k-point to the true top, and the gap of 1.7 eV is HSE06's by our DFT code.", "A carrier is widely spread in the hybrid. In so small a cell its exchange with itself and the size correction then make its level too deep, so that isn't settled. In our tests such acceptors came out 0.15 to 0.35 eV deeper than measured.", "As the Fermi level rises through the gap, the defect's charge goes from 0 to −1, then −2. (0/−1) isn't settled, and came out 0.30 eV above the valence-band top and 1.41 eV below the conduction-band bottom. (−1/−2) isn't settled, and came out 0.58 eV above the valence-band top and 1.14 eV below the conduction-band bottom. No positive state was found to be stable in the gap.", "Counting from the valence-band top, the study from r²SCAN's energies, in the same gap, has (0/−1) not settled; (−1/−2) at 0.43 eV.", "At a charge of −2, it has 4 P at 2.21 Å, where Ge had 4 P at 2.36 Å. At a charge of −1, with one unpaired electron, it has 4 P at 2.21 Å, where Ge had 4 P at 2.36 Å. At a charge of 0, it has 4 P at 2.17 to 2.23 Å, where Ge had 4 P at 2.36 Å.", "At a charge of 0 and −1 a carrier has a wide orbital, which in so small a cell gains up to 0.14 eV too much by exchange with itself, so it may be bound that much less.", "No run was made at a positive charge, since the search stops where PBEsol shows no level of the defect's own for more holes, so such a state isn't ruled out."], "on_the_method": {"known_error": "This sort of defect wasn't checked systematically, but donors' levels deeper than 0.1 eV were 0.3 eV from measured ones on average, and anion vacancies' 0.5 eV."}}, "run_times": {"this_property": ["Our DFT code, r²SCAN single point (8 atoms, 75 k-points): 9 s on 4 vCPUs (Intel Xeon Platinum 8259CL).", "Our DFT code, HSE06 single point with band energies (8 atoms, 5×5×5 k-mesh, bands at 4 k-points): 77 s on 16 vCPUs (Intel Xeon).", "Our DFT code, r²SCAN single point with band energies (8 atoms, 128 k-points, bands at 4 k-points): 9 s on 4 vCPUs (Intel Xeon).", "Our DFT code, r²SCAN DFPT Γ-point phonons, permittivity and Born charges with their ground state (8 atoms, 5×5×5 k-mesh, further k-points of its own for the field's response): 23 s on 16 vCPUs (AMD EPYC).", "pydefect, finite-size charge corrections, 10 runs: 2 to 3 s each on 4 vCPUs (AMD EPYC), summing to 22 s.", "Its runs, timed or not, include those on the perfect crystal, and the semilocal search for the defect's structures."]}}